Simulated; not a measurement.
{"about": "The threshold displacement energy is the least kinetic energy that one atom of a crystal has to be given for a defect to be left behind. It decides which ions and electrons damage the crystal in plasma etching, ion implantation and electron microscopy, and it depends strongly on the direction of the kick.", "case": "B, bonded to 4 N, in BN (zinc blende structure), kicked in one direction (about 3° off [1 1 1], 3° from pointing at a bonded neighbour)", "series": ["Displacing B, bonded to 4 N, in BN (zinc blende structure), as the kick's direction (indexed in cubic axes) changes", "Displacing an atom A, bonded to 4 X, in crystals AX of the zinc blende structure, with the kick's direction fixed (about 3° off [1 1 1], 3° from pointing at a bonded neighbour), as the crystal changes"], "method": "Born–Oppenheimer molecular dynamics in r²SCAN, in VASP (plane waves to 400 eV, the PAW files B_GW, N_GW_new, the Γ point alone, no spin, and Gaussian smearing of 0.1 eV), in a cell of 184 atoms at the lattice constants of r²SCAN. One atom of the relaxed crystal is given the kick, and our own velocity Verlet integrator moves the atoms on VASP's forces. Friction on the half of the atoms that lie farthest from the kick stands in for the rest of the crystal. A trajectory ends once every atom is back on a site of its own element, though not necessarily its first one, or once the damage has stopped changing. What is left is then relaxed, and counts as damage if an atom is still out of place and the cell lies over 0.5 eV above the perfect one. The kick is raised in strides of 20%, or more while no atom gets far, and the first stride that leaves damage is halved. Where an atom first went over 1.8 bonds and came back, at under two thirds of the threshold, the kicks 9.5% on either side are tried too.", "limits": "The nuclei are classical and start at rest, with no thermal or zero-point motion, which would blur the threshold. The electrons stay in their lowest state without spin, so excited states and doping play no part. The cell as a whole is neutral, though a vacancy and an interstitial in it can take opposite charges. Damage counts as lasting if it's still there at the end, however small the barrier to its healing, so much of it may not survive at room temperature. A stronger kick doesn't always leave more damage, and a narrow window of damage can be missed between the kicks that were tried, or below them.", "tests_of_the_method": "The cell's size, the friction and the rules for ending a trajectory were tested without DFT, on 180 thresholds in eight classical models of Si, diamond, SiC, GaN, CdTe, quartz and MgO, against longer runs in cells of about 4,000 atoms with no friction, and with the damage relaxed in both. Of the thresholds for any damage, 60% were the same and 86% within 20%, but 8% differed by over a factor of 1.5, and those for a vacancy and an interstitial did about as well. In the same models a search in steps of 9.5% found a lower window of damage in a tenth of the cases, a median 30% lower. The PAW files' errors at short range are from two free atoms' energy in r²SCAN, in VASP at 400 eV, less that with all electrons, in PySCF. Of 24 relaxed vacancy–interstitial pairs that were drawn at random (in Al2O3, AlN, GaAs, Ge, MgO, Si3N4, SiC, SiGe, SiO2), and run for 0.5 ps at about 250 K, 24 lasted. ", "lab_check": "In tetrahedral semiconductors this method passed its check against measurements. It sets r²SCAN's least threshold for a vacancy and an interstitial, over 10 to 16 directions, against one study's least threshold for each atom, as measured by irradiation with electrons: Si in Si, 10.4 against 12.9 eV (−19%, Loferski and Rappaport, Phys. Rev. 111, 432 (1958)); Ge in Ge, 9.52 against 14.5 eV (−34%, Loferski and Rappaport, Phys. Rev. 111, 432 (1958)); C in diamond, 31.1 against 35 eV (−11%, Phys. Rev. B 14, 3690 (1976)); C in SiC (3C), 18 against 21 eV (−14%, Limoge, C. R. Physique 9, 370 (2008)); As in GaAs, 10.4 against 10 eV (+4%, Barry et al., IEEE Trans. Nucl. Sci. 37, 1726 (1990)); P in InP, 10.4 against 8 eV (+30%, Massarani and Bourgoin, Phys. Rev. B 34, 2470 (1986)); Ga in GaN, 23.7 against 19 eV (+25%, IEEE Trans. Nucl. Sci. (2002)). The median error is 19%, against a pass mark of 25%. Of the 13 pairs whose measured values differ by a factor of 1.5 or more, 11 are in the right order, against a mark of 80%, and the error in their log ratios is 32% of those ratios' size, against a mark of 50%. Our rule for an empty site was changed after InP's first results had been seen. That is 7 of the 14 atoms that were planned, and the rest were left out for their cost and their little use in chips. Indium in InP wasn't among them, as its two measurements disagree (3 to 4 eV, and 6.7), but our 10.4 eV is at least 55% over both, and with 6.7 the pairs' order would just miss its mark. Our damage may be among any element and has to last only a picosecond or less, whereas a measurement is put down to one element, and sees only defects that last far longer.", "crystal_in_r²SCAN": {"name": "BN (zinc blende structure)", "axes_in_which_directions_are_indexed_Å": {"a": [3.609, 0.0, 0.0], "b": [0.0, 3.609, 0.0], "c": [0.0, 0.0, 3.609]}, "volume_per_atom_Å³": 5.88, "masses_Da": {"B": 10.81, "N": 14.01}, "shortest_distance_between_the_supercell's_images_Å": 11.1, "the_struck_atom's_bonds_Å": {"N": [1.56, 1.56, 1.56, 1.56]}, "the_struck_atom's_Bader_charge": 2.19, "mean_Bader_charges": {"B": 2.19, "N": -2.19}}, "direction": {"name": "about 3° off [1 1 1], 3° from pointing at a bonded neighbour", "unit_vector": [0.612, 0.579, 0.538], "atoms_near_its_line": [{"element": "N", "ahead_Å": 1.56, "aside_Å": 0.08}, {"element": "B", "ahead_Å": 2.08, "aside_Å": 1.48}, {"element": "B", "ahead_Å": 2.15, "aside_Å": 1.38}, {"element": "N", "ahead_Å": 3.64, "aside_Å": 1.5}, {"element": "N", "ahead_Å": 3.71, "aside_Å": 1.3}, {"element": "B", "ahead_Å": 4.17, "aside_Å": 1.48}, {"element": "B", "ahead_Å": 4.23, "aside_Å": 1.3}]}, "threshold_displacement_energy_in_r²SCAN": {"for_any_lasting_damage": {"eV": 37.4, "between_eV": [35.7, 39.1]}, "for_a_vacancy_and_an_interstitial": {"eV": 37.4, "between_eV": [35.7, 39.1]}, "about": "Each is the middle of the two kicks that it lies between. The second needs an empty site: one that is left over when as many sites as possible are each given an atom of their own, within 0.8 of their shortest bond, or 0.65 for an atom of another element that has a nearer site. The second is usually sought up to three times the first, or 153 eV. The first also counts switched bonds and swapped atoms, if they cost over 0.5 eV. Either counts damage among any of the crystal's elements, and not only the struck one."}, "kicks_tried_in_r²SCAN": [{"kick_eV": 11.9, "outcome": "no damage: the crystal healed", "farthest_move_of_the_struck_atom_Å": 0.66, "most_kinetic_energy_of_another_atom_eV": 5.8, "fs": 67, "steps": 43, "drift_in_energy_as_percent_of_the_kick": 0.6}, {"kick_eV": 17.2, "outcome": "no damage: the crystal healed", "farthest_move_of_the_struck_atom_Å": 0.8, "most_kinetic_energy_of_another_atom_eV": 9.6, "fs": 67, "steps": 50, "drift_in_energy_as_percent_of_the_kick": 0.4}, {"kick_eV": 24.8, "outcome": "no damage: the crystal healed", "farthest_move_of_the_struck_atom_Å": 0.92, "most_kinetic_energy_of_another_atom_eV": 15.5, "fs": 54, "steps": 49, "drift_in_energy_as_percent_of_the_kick": -0.3}, {"kick_eV": 29.7, "outcome": "no damage: the crystal healed", "farthest_move_of_the_struck_atom_Å": 0.95, "most_kinetic_energy_of_another_atom_eV": 19.3, "fs": 49, "steps": 48, "drift_in_energy_as_percent_of_the_kick": -0.4}, {"kick_eV": 35.7, "outcome": "no damage: the crystal healed", "farthest_move_of_the_struck_atom_Å": 0.88, "most_kinetic_energy_of_another_atom_eV": 24.4, "fs": 63, "steps": 57, "drift_in_energy_as_percent_of_the_kick": -0.4}, {"kick_eV": 39.1, "outcome": "damage (empty sites: 1 N; atoms between sites or sharing one: 2 N)", "farthest_move_of_the_struck_atom_Å": 0.84, "most_kinetic_energy_of_another_atom_eV": 27.3, "stored_energy_eV": 14.63, "fs": 165, "steps": 90, "drift_in_energy_as_percent_of_the_kick": -0.4}, {"kick_eV": 42.8, "outcome": "damage (empty sites: 1 N; atoms between sites or sharing one: 2 N)", "farthest_move_of_the_struck_atom_Å": 0.86, "most_kinetic_energy_of_another_atom_eV": 30.3, "stored_energy_eV": 14.63, "fs": 177, "steps": 103, "drift_in_energy_as_percent_of_the_kick": -0.5}], "course_of_the_weakest_damaging_kick_in_r²SCAN": {"kick_eV": 39.1, "columns": ["fs", "the struck atom's distance from its site, Å", "its kinetic energy, eV", "the cell's potential energy, eV"], "rows": [[2.13, 0.54, 29.16, 9.52], [3.0, 0.72, 14.91, 21.28], [4.51, 0.84, 0.35, 17.3], [6.9, 0.75, 2.45, 10.1], [10.52, 0.52, 4.08, 20.03], [15.48, 0.29, 4.23, 25.32], [23.12, 0.52, 2.15, 24.57], [35.03, 0.71, 0.31, 29.48], [51.66, 0.05, 1.65, 25.23], [78.57, 0.29, 0.27, 24.94], [114.45, 0.04, 0.17, 22.61]], "highest_potential_energy": {"eV": 29.54, "as_percent_of_the_kick": 76, "fs": 36.9, "the_struck_atom's_distance_from_its_site_Å": 0.67}, "most_kinetic_energy_of_another_atom": {"element": "N", "eV": 27.28, "fs": 5.7}, "closest_approaches_Å": {"B–B": 1.9, "B–N": 0.86, "N–N": 1.23}, "error_of_the_PAW_files_for_two_free_atoms_that_close_as_percent_of_the_kick": {"B–N": 0.6, "N–N": 0.2}}, "what_it_leaves_in_r²SCAN": {"kick_eV": 39.1, "the_struck_atom_ends": "on its own site, 0.1 Å from its start", "empty_sites": [{"element": "N", "from_the_struck_atom's_site_Å": 1.56}], "atoms_out_of_place": 2, "those_atoms": [{"atom": "another N (number 1)", "moved_Å": 2.21, "nearest_site": "N", "from_that_site_Å": 0.58, "from_the_nearest_empty_site_or_its_periodic_image_Å": 2.21, "shares_that_site_with_number": 3, "neighbours_Å": [["N", 1.31], ["B", 1.47], ["B", 1.47], ["B", 1.68]]}, {"atom": "another N (number 3)", "moved_Å": 0.76, "nearest_site": "N", "from_that_site_Å": 0.76, "from_the_nearest_empty_site_or_its_periodic_image_Å": 2.92, "shares_that_site_with_number": 1, "neighbours_Å": [["N", 1.31], ["B", 1.33], ["B", 1.35]]}], "atoms_that_took_a_like_atom's_site": 0, "stored_energy_eV": 14.63, "stored_as_percent_of_the_kick": 37}, "energies_by_method": {"about": "Single points in VASP, without spin, on the r²SCAN structures from the kick of 39.1 eV, each less the perfect cell's energy in the same method. They show how far the methods agree on the energies behind the threshold, and aren't thresholds themselves.", "potential_energy_of_its_highest_frame": {"r²SCAN": {"eV": 29.54}, "PBEsol": {"eV": 28.21, "percent_over_r²SCAN": -4.5}, "RPBE": {"eV": 28.9, "percent_over_r²SCAN": -2.2}, "HSE06": {"eV": 29.56, "percent_over_r²SCAN": 0.1}, "with_other_settings": {"r²SCAN on four k-points": {"eV": 29.54, "percent_over_r²SCAN": 0.0}, "r²SCAN at 900 eV, with the PAW files B_h_GW, N_h_GW": {"eV": 29.64, "percent_over_r²SCAN": 0.3}}, "the_methods_agree_on_its_sign": true}, "energy_stored_in_the_relaxed_damage": {"r²SCAN": {"eV": 14.63}, "PBEsol": {"eV": 13.96, "percent_over_r²SCAN": -4.6}, "RPBE": {"eV": 14.38, "percent_over_r²SCAN": -1.8}, "HSE06": {"eV": 14.51, "percent_over_r²SCAN": -0.8}, "with_other_settings": {"r²SCAN on four k-points": {"eV": 14.67, "percent_over_r²SCAN": 0.2}, "r²SCAN at 900 eV, with the PAW files B_h_GW, N_h_GW": {"eV": 14.65, "percent_over_r²SCAN": 0.1}}, "the_methods_agree_on_its_sign": true}, "spin": "In r²SCAN, a start from parallel moments on the atoms around the damage finds no lower state with spin."}, "projectiles_from_r²SCAN's_threshold_for_any_damage": {"about": "The least energy with which each could hand a free atom of this element 37.4 eV, in one head-on collision. These aren't a real ion's thresholds: it loses energy on its way in and pushes on several atoms at once, but in a compound can hand on more by way of another element's atom.", "ions_eV": {"H": 120.0, "He": 47.4, "B": 37.4, "F": 40.5, "Ar": 55.8, "As": 84.9, "Xe": 133.0}, "electron_keV": 159.0}, "repeats": [{"method": "RPBE in place of r²SCAN, at its own lattice constants", "about": "Its search began at the main one's two deciding kicks, and has the same steps of 9.5%, so a smaller change may not show. Even two runs of one kick with the same settings can end differently, as tiny differences grow, so a change needn't come from what was altered.", "threshold_for_any_lasting_damage_eV": 34.2, "percent_over_the_main_one": -9, "kicks_that_left_no_damage_eV": [29.7, 32.6], "kicks_that_left_damage_eV": [35.7, 39.1]}], "structures": {"about": "Lengths are in Å, positions are Cartesian, and atoms are counted from 0.", "primitive_cell": {"symbols": ["B", "N"], "cell": [[0.0, 1.8044, 1.8044], [1.8044, 0.0, 1.8044], [1.8044, 1.8044, 0.0]], "positions": [[0.0, 0.0, 0.0], [0.9022, 0.9022, 0.9022]]}, "struck_atom_of_the_primitive_cell": 0, "supercell_in_primitive_vectors": [[5, -2, -3], [3, 3, -2], [4, -2, 2]], "struck_atom_of_the_supercell": {"number": 0, "starts_at": [0.0, 0.0, 0.0]}, "supercell_after_the_kick_of_39.1_eV": {"symbols": ["B", "N", "B", "N", "B", "N", "B", "N", "B", "N", "B", "N", "B", "N", "B", "N", "B", "N", "B", "N", "B", "N", "B", "N", "B", "N", "B", "N", "B", "N", "B", "N", "B", "N", "B", "N", "B", "N", "B", "N", "B", "N", "B", "N", "B", "N", "B", "N", "B", "N", "B", "N", "B", "N", "B", "N", "B", "N", "B", "N", "B", "N", "B", "N", "B", "N", "B", "N", "B", "N", "B", "N", "B", "N", "B", "N", "B", "N", "B", "N", "B", "N", "B", "N", "B", "N", "B", "N", "B", "N", "B", "N", "B", "N", "B", "N", "B", "N", "B", "N", "B", "N", "B", "N", "B", "N", "B", "N", "B", "N", "B", "N", "B", "N", "B", "N", "B", "N", "B", "N", "B", "N", "B", "N", "B", "N", "B", "N", "B", "N", "B", "N", "B", "N", "B", "N", "B", "N", "B", "N", "B", "N", "B", "N", "B", "N", "B", "N", "B", "N", "B", "N", "B", "N", "B", "N", "B", "N", "B", "N", "B", "N", "B", "N", "B", "N", "B", "N", "B", "N", "B", "N", "B", "N", "B", "N", "B", "N", "B", "N", "B", "N", "B", "N"], "cell": [[-9.0221, 3.6089, 5.4133], [1.8044, 1.8044, 10.8266], [0.0, 10.8266, 3.6089]], "positions": [[0.04, -0.01, -0.02], [1.33, 2.43, 2.44], [-0.23, 2.0, 1.99], [0.2, 2.92, 2.89], [-0.02, 5.41, 1.84], [0.89, 6.31, 2.71], [-1.85, 1.82, 3.66], [-1.03, 2.75, 4.64], [-0.22, 3.8, 3.8], [0.87, 4.55, 4.55], [-0.02, 1.84, 5.41], [0.9, 2.71, 6.31], [-3.62, 3.62, 3.62], [-2.74, 4.54, 4.53], [-1.88, 5.49, 3.62], [-0.92, 6.35, 4.53], [-0.01, 7.22, 3.62], [0.9, 8.12, 4.51], [-1.88, 3.63, 5.49], [-0.92, 4.53, 6.35], [-0.02, 5.45, 5.45], [0.9, 6.33, 6.33], [0.0, 3.62, 7.23], [0.91, 4.51, 8.13], [-5.4, 3.59, 5.4], [-4.49, 4.49, 6.31], [-3.61, 5.42, 5.41], [-2.71, 6.33, 6.32], [-1.81, 7.24, 5.42], [-0.9, 8.14, 6.32], [0.01, 9.03, 5.41], [0.91, 9.95, 6.29], [-3.61, 3.6, 7.24], [-2.71, 4.51, 8.13], [-1.81, 5.43, 7.23], [-0.9, 6.33, 8.13], [0.0, 7.23, 7.23], [0.9, 8.13, 8.12], [-1.8, 3.61, 9.03], [-0.91, 4.51, 9.92], [0.0, 5.42, 9.03], [0.91, 6.31, 9.93], [-0.01, 3.61, 10.82], [0.85, 4.52, 11.7], [-7.15, 5.39, 5.35], [-6.22, 6.28, 6.22], [-5.37, 7.21, 5.37], [-4.5, 8.12, 6.31], [-3.61, 9.03, 5.42], [-2.71, 9.93, 6.32], [-1.81, 10.83, 5.41], [-0.95, 11.71, 6.33], [-7.15, 3.54, 7.2], [-6.22, 4.42, 8.09], [-5.36, 5.38, 7.19], [-4.5, 6.31, 8.11], [-3.6, 7.22, 7.22], [-2.7, 8.13, 8.12], [-1.8, 9.03, 7.22], [-0.9, 9.94, 8.12], [0.0, 10.85, 7.2], [0.91, 11.75, 8.08], [-5.37, 3.56, 9.02], [-4.5, 4.5, 9.93], [-3.61, 5.41, 9.03], [-2.71, 6.32, 9.92], [-1.8, 7.23, 9.03], [-0.9, 8.13, 9.92], [0.0, 9.03, 9.02], [0.9, 9.93, 9.92], [-3.6, 3.61, 10.83], [-2.7, 4.51, 11.73], [-1.81, 5.42, 10.82], [-0.92, 6.34, 11.72], [0.0, 7.22, 10.83], [0.9, 8.12, 11.73], [-1.81, 3.61, 12.63], [-0.92, 4.52, 13.55], [-0.05, 5.47, 12.65], [0.77, 6.45, 13.58], [-7.08, 7.16, 7.12], [-6.3, 8.1, 8.11], [-5.41, 9.02, 7.22], [-4.51, 9.92, 8.12], [-3.61, 10.82, 7.22], [-2.73, 11.73, 8.14], [-7.08, 5.31, 8.97], [-6.3, 6.3, 9.91], [-5.41, 7.21, 9.02], [-4.51, 8.12, 9.92], [-3.61, 9.02, 9.02], [-2.71, 9.92, 9.92], [-1.8, 10.83, 9.03], [-0.9, 11.73, 9.93], [-5.41, 5.41, 10.83], [-4.51, 6.31, 11.73], [-3.61, 7.22, 10.82], [-2.72, 8.13, 11.72], [-1.8, 9.03, 10.82], [-0.9, 9.93, 11.73], [0.0, 10.83, 10.82], [0.91, 11.73, 11.73], [-3.61, 5.41, 12.63], [-2.71, 6.32, 13.53], [-1.82, 7.24, 12.62], [-0.94, 8.17, 13.53], [-0.01, 9.03, 12.63], [0.91, 9.93, 13.53], [-7.22, 10.82, 7.22], [-6.32, 11.72, 8.11], [-5.41, 12.62, 7.21], [-4.51, 13.53, 8.12], [-7.24, 9.01, 9.01], [-6.32, 9.91, 9.92], [-5.42, 10.81, 9.02], [-4.52, 11.71, 9.93], [-3.62, 12.62, 9.04], [-2.74, 13.53, 9.97], [-7.24, 7.21, 10.82], [-6.32, 8.11, 11.72], [-5.42, 9.02, 10.82], [-4.52, 9.92, 11.73], [-3.61, 10.82, 10.83], [-2.7, 11.72, 11.73], [-1.81, 12.63, 10.84], [-0.9, 13.53, 11.74], [-7.22, 5.42, 12.63], [-6.31, 6.31, 13.53], [-5.42, 7.22, 12.63], [-4.51, 8.12, 13.53], [-3.61, 9.03, 12.63], [-2.72, 9.94, 13.53], [-1.8, 10.83, 12.63], [-0.89, 11.73, 13.54], [0.01, 12.63, 12.64], [0.93, 13.53, 13.55], [-5.4, 5.4, 14.42], [-4.49, 6.3, 15.32], [-3.59, 7.22, 14.42], [-2.69, 8.13, 15.31], [-1.81, 9.05, 14.42], [-0.9, 9.95, 15.34], [0.01, 10.84, 14.43], [0.93, 11.75, 15.34], [-7.21, 12.62, 9.01], [-6.3, 13.51, 9.91], [-7.22, 10.82, 10.83], [-6.32, 11.72, 11.73], [-5.4, 12.61, 10.83], [-4.49, 13.5, 11.74], [-7.22, 9.02, 12.64], [-6.32, 9.92, 13.54], [-5.41, 10.82, 12.64], [-4.51, 11.73, 13.54], [-3.6, 12.62, 12.64], [-2.7, 13.53, 13.54], [-7.21, 7.21, 14.44], [-6.31, 8.09, 15.36], [-5.41, 9.02, 14.44], [-4.51, 9.92, 15.33], [-3.61, 10.83, 14.43], [-2.71, 11.73, 15.34], [-1.8, 12.63, 14.44], [-0.9, 13.53, 15.34], [-7.21, 12.63, 12.63], [-6.31, 13.53, 13.53], [-7.22, 10.83, 14.44], [-6.32, 11.72, 15.34], [-5.42, 12.62, 14.44], [-4.51, 13.53, 15.34], [-7.22, 9.01, 16.26], [-6.31, 9.88, 17.16], [-5.42, 10.81, 16.25], [-4.51, 11.72, 17.14], [-3.61, 12.63, 16.24], [-2.71, 13.53, 17.14], [-7.22, 14.44, 14.43], [-6.32, 15.34, 15.33], [-7.22, 12.63, 16.24], [-6.32, 13.53, 17.14], [-5.41, 14.43, 16.23], [-4.51, 15.33, 17.13], [-7.22, 14.43, 18.04], [-6.3, 15.33, 18.94]]}}, "run_times": ["r²SCAN relaxation of the crystal's own cell in VASP (2 atoms): 31 s on 16 vCPUs (AMD EPYC).", "r²SCAN relaxation in VASP (184 atoms): 177 s on 32 vCPUs (Intel Xeon).", "a leg of a r²SCAN trajectory in VASP, 7 runs (184 atoms): 1,597 to 3,612 s each on 32 vCPUs (AMD EPYC, Intel Xeon).", "r²SCAN relaxation after a trajectory, in VASP, 2 runs (184 atoms): 362 to 737 s each on 32 vCPUs (AMD EPYC, Intel Xeon).", "single points in VASP (r²SCAN, PBEsol, RPBE), 3 runs (184 atoms): 79 to 109 s each on 32 vCPUs (AMD EPYC, Intel Xeon).", "single point in VASP (r²SCAN), 7 runs (184 atoms): 110 to 207 s each on 32 vCPUs (AMD EPYC, Intel Xeon).", "single points in VASP (r²SCAN, HSE06), 3 runs (184 atoms): 449 to 481 s each on 32 vCPUs (AMD EPYC).", "r²SCAN single point in VASP, with Bader's charges by critic2 (184 atoms): 85 s on 32 vCPUs (AMD EPYC).", "RPBE relaxation of the crystal's own cell in VASP (2 atoms): 19 s on 16 vCPUs (Intel Xeon).", "RPBE relaxation in VASP (184 atoms): 83 s on 32 vCPUs (AMD EPYC).", "a leg of a RPBE trajectory in VASP, 4 runs (184 atoms): 398 to 1,054 s each on 32 vCPUs (AMD EPYC, Intel Xeon).", "RPBE relaxation after a trajectory, in VASP, 2 runs (184 atoms): 137 to 238 s each on 32 vCPUs (Intel Xeon)."]}